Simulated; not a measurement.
{"material": "amorphous ZnSnO₃", "defect": "electrons trapped by the film itself, singly and as a closed-shell pair", "method": "These results are calculated by density functional theory, in the hybrid HSE06 unless a key names another functional. The film is modelled by 6 periodic cells, with no surface, which were chosen from 8 for a low energy and a wide gap. First the learned potential PET-MAD-S 1.6 quenched them from the melt at about 60 K/ps, with springs to keep hot anions from pairing. r²SCAN then aged each by keeping whichever of over 100 local disturbances lowered it, and r²SCAN+rVV10 relaxed it to zero stress. Plain r²SCAN then relaxed its atoms once more. Each site is one cell, with the deepest trap that was found in it at each charge. A pair can lie elsewhere than a single carrier, or switch several bonds, so U needn't be one trap's. Our plane-wave PAW DFT code relaxed each charge at fixed volume and spin, first in r²SCAN (500 eV) from distorted starts and from the neighbouring charges' structures, and then in HSE06 (450 eV) from the best of those, at the k-point (¼, ¼, ¼), with Γ too for the band edges. Spin–orbit coupling and zero-point motion are left out. Charged cells have Kumagai and Oba's correction, and vertical levels that of Gake et al., both in our own code, with the film's dielectric constants from perturbation theory in r²SCAN, at Γ in one to three of its cells.", "known_error": "In our tests, mostly on vacancies, H and main-group guests in oxides and nitrides, a site's thermodynamic level in HSE06 moved by 0.05 eV in VASP at the same structures (root mean square), by 0.2 in a cell four times as large, and by 0.2 with 60% more starts, which moved a mean of six sites by 0.1. Most hardly moved, and a few by 1 eV or more. Those starts moved HSE06's vertical levels by 0.4 eV, and formation energies in both HSE06 and r²SCAN by 0.2, apart from two sites in Si₃N₄. Where we compared them, HSE06's gaps of such cells lay from about 1.5 eV under measured ones (SiO₂ and AlN) to about 1 over (Nb₂O₅), so whether a level near an edge is in a real film's gap isn't settled.", "check_against_measurements": "In HSE06, eleven vertical levels in amorphous oxides were 0.9 eV from measured absorption, photoemission and detrapping energies (root mean square), which misses our bar of 0.6, though an absorption also has the attraction that these leave out. The error in a change was 1.2 eV, against 2.1 for predicting none. HSE06's thermodynamic levels in two silicate glasses failed against redox potentials in melts: under 80% of pairs were in order, and changes were worse than predicting none. A melt compensates each charge and these cells don't, and the errors follow the defect's charge, by about 1 eV for each unit.", "definitions": "A level is the Fermi level at which two relaxed charges are equal in energy, whatever barrier lies between them. A vertical level keeps the atoms of its first charge, and has no attraction between electron and hole. Each method's edges are its own highest filled and lowest empty levels of the same cell with nothing added. They can be tail states, and they and the film's own traps can lie on the miscoordinated atoms that a fast quench leaves. U is the level at which a charge gains an electron less that at which it loses one. A carrier counts as spread if under about half of it lies in a sphere of 15 atoms' volume. So small a cell can't hold a shallow, hydrogen-like state. A state with no unpaired electron is spin-restricted. Each method has its own state of each charge, which is the lowest that it found, except that one with a spread carrier has to be 0.7 eV lower to count. Charges that weren't tried can be lower, as the film itself can trap further carriers. A bond is any contact within 0.45 Å of the covalent radii's sum that no third atom bridges at over 80°. An atom's spin or share is that in its Voronoi cell.", "charges_tried": ["0", "−1", "−2"], "site": "3 of 6", "the_host_cells_atoms_by_number_of_bonds_in_r2scan": {"O": {"2": 1, "3": 41, "4": 21}, "Sn": {"5": 8, "6": 13}, "Zn": {"3": 1, "4": 14, "5": 4, "6": 2}}, "structure_before_relaxing_made_from_the_r2scan_host": {"lattice_angstrom": [[10.747, 0.144, -0.182], [0.147, 10.526, 0.049], [-0.184, 0.046, 11.18]], "positions_angstrom": {"O1": [6.82, 2.32, 3.03], "O2": [4.35, 3.52, 1.99], "O3": [1.56, 0.94, 6.04], "O4": [7.08, 4.97, 2.16], "O5": [7.14, 5.18, 10.19], "O6": [6.42, 7.55, 11.11], "O7": [0.71, 6.9, 3.34], "O8": [3.23, 8.12, 7.2], "O9": [0.74, 7.63, 8.94], "O10": [10.51, 2.65, 7.23], "O11": [6.97, 9.9, 4.93], "O12": [10.38, 9.88, 4.13], "O13": [8.14, 3.71, 7.45], "O14": [9.22, 7.09, 1.08], "O15": [3.57, 2.72, 4.44], "O16": [8.65, 7.45, 4.79], "O17": [3.98, 8.42, 2.37], "O18": [5.56, 3.56, 8.51], "O19": [9.0, 10.28, 1.5], "O20": [3.34, 8.8, 10.35], "O21": [5.9, 2.5, 5.88], "O22": [1.92, 6.29, 5.55], "O23": [2.6, 9.15, 4.46], "O24": [1.3, 2.21, 9.91], "O25": [6.49, 4.95, 4.73], "O26": [5.84, 9.94, 0.78], "O27": [9.66, 2.1, 3.39], "O28": [3.05, 2.8, 7.58], "O29": [10.32, 4.84, 9.75], "O30": [8.89, 2.28, 9.84], "O31": [3.14, 5.52, 3.11], "O32": [10.57, 8.87, 6.55], "O33": [1.15, 9.35, 1.92], "O34": [1.94, 5.27, 8.32], "O35": [4.54, 6.24, 0.67], "O36": [6.33, 1.92, 11.17], "O37": [4.6, 0.31, 3.54], "O38": [4.3, 4.94, 6.59], "O39": [1.01, 3.81, 4.9], "O40": [1.94, 10.29, 8.63], "O41": [1.55, 3.63, 1.38], "O42": [9.92, 10.72, 8.69], "O43": [3.38, 4.0, 10.57], "O44": [7.91, 9.71, 10.26], "O45": [10.13, 5.88, 6.5], "O46": [10.47, 9.08, 10.67], "O47": [4.6, 10.59, 6.8], "O48": [6.67, 6.29, 7.18], "O49": [10.79, 1.36, 0.62], "O50": [6.79, 7.93, 2.67], "O51": [8.1, 8.82, 7.16], "O52": [8.65, 0.95, 5.89], "O53": [4.24, 0.82, 9.42], "O54": [1.63, 6.42, 0.53], "O55": [9.17, 5.02, 3.72], "O56": [5.76, 8.98, 8.79], "O57": [9.34, 3.94, 0.85], "O58": [4.66, 6.38, 8.94], "O59": [1.47, 1.1, 3.34], "O60": [4.83, 7.46, 4.8], "O61": [6.83, 0.99, 8.24], "O62": [3.39, 1.13, 1.27], "O63": [8.62, 7.1, 9.06], "Sn64": [8.69, 1.75, 7.75], "Sn65": [4.8, 8.21, 0.55], "Sn66": [8.45, 3.46, 2.54], "Sn67": [10.47, 0.45, 2.45], "Sn68": [0.3, 7.62, 1.49], "Sn69": [7.52, 6.29, 3.62], "Sn70": [10.86, 5.73, 4.62], "Sn71": [1.47, 1.63, 7.98], "Sn72": [6.08, 0.25, 10.08], "Sn73": [10.66, 3.22, 10.93], "Sn74": [2.84, 7.24, 4.0], "Sn75": [9.73, 8.71, 8.5], "Sn76": [3.09, 5.03, 1.15], "Sn77": [2.69, 2.49, 2.64], "Sn78": [3.8, 9.54, 8.42], "Sn79": [9.28, 0.36, 10.7], "Sn80": [6.56, 6.97, 9.16], "Sn81": [8.96, 9.43, 5.39], "Sn82": [5.5, 9.03, 3.79], "Sn83": [6.33, 4.29, 6.68], "Sn84": [3.76, 4.58, 8.67], "Zn85": [6.49, 9.94, 7.06], "Zn86": [1.63, 7.0, 7.34], "Zn87": [8.45, 6.78, 6.69], "Zn88": [1.22, 9.57, 5.7], "Zn89": [3.29, 12.52, 10.73], "Zn90": [3.48, 0.83, 5.2], "Zn91": [1.49, 9.11, 10.17], "Zn92": [2.88, 10.1, 2.59], "Zn93": [0.2, 2.08, 5.11], "Zn94": [7.9, 8.67, 1.0], "Zn95": [4.91, 1.86, 7.58], "Zn96": [9.08, 5.74, -0.34], "Zn97": [4.62, 6.89, 6.7], "Zn98": [2.78, 4.05, 5.71], "Zn99": [1.08, 5.97, 9.87], "Zn100": [5.31, 3.67, 3.74], "Zn101": [6.99, 3.27, 9.94], "Zn102": [7.03, 1.41, 4.76], "Zn103": [5.46, 1.4, 1.66], "Zn104": [10.04, 4.49, 7.8], "Zn105": [6.26, 5.5, 0.57]}}, "gap_in_hse06_ev": 2.51, "gap_in_r2scan_ev": 1.28, "levels": [{"charges": "0/−1", "above_valence_edge_in_hse06_ev": null, "below_conduction_edge_in_hse06_ev": null, "notes_on_hse06": ["Here there is no value, as a carrier is spread over the cell at charge −1."]}, {"charges": "−1/−2", "above_valence_edge_in_hse06_ev": null, "below_conduction_edge_in_hse06_ev": null, "notes_on_hse06": ["Here there is no value, as a carrier is spread over the cell at charge −1 and −2."]}, {"charges": "0/−2", "above_valence_edge_in_hse06_ev": null, "below_conduction_edge_in_hse06_ev": null, "notes_on_hse06": ["Here there is no value, as a carrier is spread over the cell at charge −2."]}], "states_in_hse06": [{"charge": "0", "unpaired_electrons": 0, "lowest_of_the_charges_tried_at_fermi_levels": "throughout the gap", "unpaired_electrons_tried_in_either_method": [0], "starts": {"HSE06": 1, "r²SCAN": 1}, "largest_force_ev_per_angstrom": 0.025}, {"charge": "−1", "unpaired_electrons": 1, "carriers": "some spread over the cell", "atoms_with_most_spin": [{"atom": "Sn69", "spin": 0.03, "bonds": "O at 2.00, O at 2.01, O at 2.02, O at 2.03, O at 2.08 Å"}], "unpaired_electrons_tried_in_either_method": [1], "starts": {"HSE06": 6, "r²SCAN": 9}, "largest_force_ev_per_angstrom": 0.011}, {"charge": "−2", "unpaired_electrons": 0, "carriers": "some spread over the cell", "unpaired_electrons_tried_in_either_method": [0], "starts": {"HSE06": 1, "r²SCAN": 22}, "largest_force_ev_per_angstrom": 0.012}]}